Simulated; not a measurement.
{"material": "amorphous Hf₀.₉Ti₀.₁O₂ on monolayer WSe₂", "family": "amorphous insulators on monolayer channels", "design": {"channel": "WSe2", "host": "Hf", "guest": "Ti", "share": 0.1, "nitrogen": 0}, "what": "one periodic stack of amorphous Hf₀.₉Ti₀.₁O₂ and monolayer WSe₂, with two interfaces", "formula": "Hf36Ti4W12H8O84Se24", "method": "A stack is periodic, with one perfect trigonal prismatic sheet of 12 formula units between the two faces of a film of the insulator. The film was melted and quenched alone by the learned potential PET-MAD, with every mass set to 25 u, and four hydrogens on each face, which extra anions balance (two H₂O in an oxide). Restraints kept it within 21 Å, the anions apart, and each hydrogen on an anion near its face. That potential, with D3's dispersion, laid the sheet on the film and set the stack's height. Then r²SCAN+rVV10 relaxed its atoms for up to about eight steps at Γ, and r²SCAN at one other k-point lined up the sheet and the film's middle by the potentials at their atoms. The insulator's edges are medians over 6 cells of the glass alone, which PET-MAD quenched and r²SCAN relaxed. They are from PBE0 with 1/ε∞ of exact exchange, in one snapshot of PET-MAD's zero-point and 300 K vibrations. The sheet is cut from the 2H crystal, as r²SCAN+rVV10 relaxes that. Its edges are the free sheet's in HSE06, each moved as spin–orbit coupling moves r²SCAN's. The code is our DFT code, but for the crystal, the spin–orbit shifts and the glass's ε∞, which are VASP's.", "check_against_measurements": {"summary": "This method failed its check, against 20 barriers for holes by photoemission on MoS₂ and WS₂ of one or more layers. A change of insulator was 1.31 eV off (root mean square), where 0.5 was allowed and predicting no change gives 1.28. The values were 1.0 eV off, and the worst, one each of TiO₂ and ZnO, 2.5 eV. Three changes of channel on silica were 0.95 eV off, against 0.57. Six conduction edges by internal photoemission were from 0.4 eV too low to 1.4 eV too high. These figures are from before hydrogen was tethered to the anions in the melt. The channel's gap, which the barrier for electrons subtracts, is unchecked, as are the density, the permittivity and the bonds.", "properties": {}}, "caveats": ["The barriers rest on the dipoles of the film's faces, which the potential and the assumed amount of hydrogen set, and the standard errors leave that out. The potential feels no long-range field, and nothing keeps a film unpolarised. So a stack's barriers are for the film's middle, between faces whose own can differ by 2 eV. An insulator that is grown on a sheet may meet it quite differently, and its screening of the sheet's gap isn't included.", "A stack has a gap if r²SCAN gives it over 0.3 eV at its one k-point. The others are averaged in, and the mean is unsound if they are the majority.", "By our own rule, a cell is partly crystallised if its cations' strongest Bragg peak is over half a perfect crystal's. Glassy ones have 0.15 to 0.4 of it, and some lie between.", "The hybrid's gaps of these glasses can miss those of real films by about 2 eV either way. Silica's is 9.9 eV against a measured 8.9 (Afanas'ev and Stesmans, 2000).", "The quick quench leaves defects in some films, such as molecules of water, or silicon with under four anions."], "this_stack": {"electron_barrier_ev": 0.797, "hole_barrier_ev": 3.265, "r2scan_gap_at_one_k_point_ev": 1.517}, "mean_of_all_stacks": {"electron_barrier_ev": 1.17, "hole_barrier_ev": 2.893, "percent_with_a_gap": 100.0}, "partly_crystallised": false, "strongest_bragg_peak_of_the_cations": 0.243, "closest_pair_across_without_hydrogen": {"atoms": "Se–O", "angstrom": 3.18}, "hydrogens_on_no_anion": 0, "oxygens_with_two_or_more_hydrogens": 1, "quench_ps": 13.8, "structure_from_learned_potential": {"lattice_angstrom": [[11.424, 0.0, 0.0], [-5.712, 9.894, 0.0], [0.0, 0.0, 24.544]], "sites_fractional": [["W", 0.1947, 0.67, 0.0705], ["Se", 0.8624, 0.3367, 0.0033], ["Se", 0.8628, 0.3374, 0.1386], ["W", 0.3618, 0.003, 0.0709], ["Se", 0.0282, 0.6703, 0.0026], ["Se", 0.0295, 0.6701, 0.1382], ["W", 0.1951, 0.17, 0.0714], ["Se", 0.8619, 0.8368, 0.0033], ["Se", 0.8618, 0.8362, 0.1388], ["W", 0.3618, 0.5037, 0.0712], ["Se", 0.0286, 0.1694, 0.0035], ["Se", 0.0286, 0.1701, 0.139], ["W", 0.528, 0.836, 0.0713], ["Se", 0.1952, 0.5032, 0.0033], ["Se", 0.1952, 0.5044, 0.1388], ["W", 0.5286, 0.3374, 0.0713], ["Se", 0.1948, 0.0029, 0.0039], ["Se", 0.1959, 0.0031, 0.1382], ["W", 0.695, 0.6702, 0.071], ["Se", 0.3615, 0.3367, 0.0037], ["Se", 0.3619, 0.337, 0.1391], ["W", 0.8621, 0.0032, 0.0713], ["Se", 0.5283, 0.6702, 0.0035], ["Se", 0.5286, 0.6697, 0.1387], ["W", 0.6966, 0.1706, 0.0715], ["Se", 0.3624, 0.8366, 0.0031], ["Se", 0.3607, 0.8366, 0.1382], ["W", 0.8627, 0.5039, 0.0708], ["Se", 0.5301, 0.1705, 0.0044], ["Se", 0.5285, 0.1703, 0.1388], ["W", 0.0282, 0.8359, 0.071], ["Se", 0.6952, 0.5035, 0.0033], ["Se", 0.6955, 0.504, 0.1383], ["W", 0.0288, 0.3367, 0.071], ["Se", 0.6955, 0.0033, 0.004], ["Se", 0.6946, 0.0029, 0.1391], ["Hf", 0.0817, 0.7868, 0.6119], ["O", 0.7201, 0.48, 0.6653], ["O", 0.358, 0.5842, 0.6005], ["Hf", 0.3967, 0.4777, 0.6657], ["Hf", 0.2201, 0.9893, 0.8385], ["O", 0.4004, 0.8188, 0.3551], ["Hf", 0.5677, 0.2981, 0.6381], ["Hf", 0.5043, 0.7152, 0.5474], ["O", 0.0809, 0.316, 0.4058], ["O", 0.0496, 0.8247, 0.3442], ["Hf", 0.6797, 0.2667, 0.4801], ["O", 0.6461, 0.7316, 0.6118], ["Hf", 0.5238, 0.0813, 0.7321], ["O", 0.7805, 0.2867, 0.4098], ["O", 0.4303, 0.7791, 0.4826], ["O", 0.662, 0.8432, 0.7674], ["Hf", 0.6454, 0.0759, 0.6016], ["O", 0.3736, 0.0861, 0.7751], ["O", 0.6065, 0.0892, 0.5189], ["O", 0.2885, 0.482, 0.2718], ["O", 0.4707, 0.7852, 0.2462], ["O", 0.2628, 0.8496, 0.4509], ["O", 0.6162, 0.3154, 0.5573], ["O", 0.8765, 0.4825, 0.7521], ["O", 0.4963, 0.0886, 0.6503], ["O", 0.4637, 0.9059, 0.7643], ["O", 0.9437, 0.0122, 0.7758], ["O", 0.568, 0.5692, 0.7142], ["O", 0.9623, 0.2093, 0.7086], ["O", 0.2978, 0.2585, 0.4818], ["O", 0.735, 0.6838, 0.4217], ["O", 0.5514, 0.8515, 0.88], ["O", 0.16, 0.6673, 0.2754], ["O", 0.3989, 0.2861, 0.6799], ["O", 0.29, 0.3797, 0.7463], ["Hf", 0.8213, 0.7564, 0.4908], ["Ti", 0.3489, 0.4185, 0.3257], ["O", 0.5399, 0.4314, 0.8025], ["O", 0.1986, 0.6737, 0.796], ["Ti", 0.9923, 0.5649, 0.529], ["O", 0.9681, 0.6782, 0.4825], ["O", 0.0597, 0.926, 0.8841], ["O", 0.4326, 0.5308, 0.5044], ["O", 0.2077, 0.3197, 0.6364], ["Ti", 0.225, 0.1598, 0.6409], ["O", 0.3477, 0.2072, 0.5823], ["O", 0.5294, 0.5301, 0.3167], ["Hf", 0.2317, 0.5205, 0.7725], ["Hf", 0.4854, 0.3876, 0.5276], ["O", 0.8789, 0.9315, 0.6756], ["O", 0.7666, 0.6638, 0.7907], ["Ti", 0.4801, 0.009, 0.3458], ["O", 0.0193, 0.4071, 0.6199], ["O", 0.5036, 0.0926, 0.4116], ["O", 0.5529, 0.3051, 0.3556], ["O", 0.1217, 0.3195, 0.5182], ["O", 0.0844, 0.3585, 0.808], ["Hf", 0.7852, 0.0062, 0.7281], ["Hf", 0.2923, 0.6976, 0.4214], ["O", 0.1499, 0.9661, 0.6519], ["Hf", 0.6233, 0.5089, 0.3802], ["O", 0.4048, 0.6265, 0.8168], ["Hf", 0.987, 0.418, 0.411], ["Hf", 0.2442, 0.4037, 0.4535], ["Hf", 0.0915, 0.8287, 0.4233], ["O", 0.1649, 0.1278, 0.7162], ["O", 0.84, 0.1087, 0.5763], ["O", 0.7152, 0.8419, 0.5206], ["Hf", 0.3985, 0.9383, 0.5138], ["O", 0.089, 0.6426, 0.3923], ["O", 0.5855, 0.287, 0.7317], ["Hf", 0.0583, 0.6656, 0.7412], ["O", 0.3098, 0.5587, 0.3738], ["O", 0.3963, 0.395, 0.4017], ["O", 0.0828, 0.5015, 0.7133], ["O", 0.3144, 0.9012, 0.869], ["Hf", 0.3917, 0.2718, 0.7658], ["O", 0.5258, 0.4616, 0.6069], ["Hf", 0.323, 0.6637, 0.2936], ["Hf", 0.8104, 0.9209, 0.5993], ["O", 0.1775, 0.7363, 0.671], ["Hf", 0.5894, 0.6579, 0.7866], ["Hf", 0.0396, 0.2565, 0.5856], ["O", 0.6864, 0.9702, 0.6543], ["O", 0.3322, 0.5984, 0.6992], ["O", 0.0677, 0.9748, 0.2508], ["O", 0.0241, 0.9256, 0.4775], ["O", 0.7312, 0.3596, 0.2489], ["O", 0.2736, 0.2305, 0.3182], ["O", 0.1552, 0.6653, 0.5689], ["O", 0.6929, 0.5792, 0.5295], ["Hf", 0.0934, 0.2083, 0.7745], ["Hf", 0.7396, 0.616, 0.6082], ["O", 0.5787, 0.3672, 0.4571], ["Hf", 0.705, 0.4946, 0.7484], ["O", 0.902, 0.8068, 0.581], ["O", 0.9019, 0.6639, 0.2493], ["O", 0.9538, 0.7306, 0.6873], ["Hf", 0.7274, 0.3144, 0.3263], ["Hf", 0.399, 0.2056, 0.4137], ["O", 0.3511, 0.0181, 0.3057], ["O", 0.1034, 0.8519, 0.7769], ["O", 0.4824, 0.8802, 0.5774], ["Hf", 0.9916, 0.6287, 0.3135], ["O", 0.2278, 0.1792, 0.8197], ["O", 0.214, 0.0376, 0.4005], ["Hf", 0.8864, 0.3315, 0.6995], ["O", 0.3849, 0.1074, 0.4914], ["O", 0.9438, 0.4271, 0.3313], ["O", 0.0784, 0.0926, 0.5827], ["O", 0.3763, 0.1577, 0.892], ["O", 0.7898, 0.5258, 0.348], ["Hf", 0.3972, 0.809, 0.8316], ["O", 0.8828, 0.3959, 0.4984], ["O", 0.2236, 0.9201, 0.5547], ["O", 0.6372, 0.1101, 0.313], ["O", 0.9117, 0.5928, 0.5871], ["Hf", 0.0233, 0.9237, 0.72], ["Hf", 0.1879, 0.0297, 0.3143], ["O", 0.1602, 0.5346, 0.4665], ["Hf", 0.1976, 0.0717, 0.5213], ["Hf", 0.1959, 0.5818, 0.6382], ["O", 0.7272, 0.1512, 0.7426], ["O", 0.7447, 0.2628, 0.6403], ["H", 0.7726, 0.4513, 0.2357], ["H", 0.8157, 0.6576, 0.2553], ["H", 0.006, 0.8796, 0.2442], ["H", 0.5458, 0.8755, 0.2475], ["H", 0.3634, 0.2312, 0.9036], ["H", 0.9663, 0.8864, 0.8741], ["H", 0.4281, 0.1435, 0.92], ["H", 0.5981, 0.9128, 0.9093]]}, "structure_after_r2scan": {"lattice_angstrom": [[11.424, 0.0, 0.0], [-5.712, 9.894, 0.0], [0.0, 0.0, 24.544]], "sites_fractional": [["W", 0.2159, 0.6655, 0.0659], ["Se", 0.8835, 0.3325, 0.9984], ["Se", 0.8843, 0.3331, 0.1347], ["W", 0.3831, 0.9989, 0.0664], ["Se", 0.0493, 0.6658, 0.9978], ["Se", 0.0507, 0.6655, 0.1344], ["W", 0.2156, 0.1651, 0.0669], ["Se", 0.8825, 0.8322, 0.9989], ["Se", 0.8831, 0.8322, 0.1345], ["W", 0.3831, 0.4998, 0.0666], ["Se", 0.0498, 0.1652, 0.9983], ["Se", 0.05, 0.1664, 0.135], ["W", 0.5488, 0.8315, 0.0667], ["Se", 0.2164, 0.4988, 0.9981], ["Se", 0.2163, 0.4996, 0.1345], ["W", 0.5496, 0.3322, 0.0666], ["Se", 0.216, 0.9983, 0.9991], ["Se", 0.217, 0.9985, 0.1347], ["W", 0.7154, 0.6657, 0.0665], ["Se", 0.3824, 0.3324, 0.999], ["Se", 0.3829, 0.3325, 0.1348], ["W", 0.8839, 0.9996, 0.0668], ["Se", 0.5494, 0.6658, 0.9982], ["Se", 0.5491, 0.6654, 0.135], ["W", 0.7171, 0.1666, 0.067], ["Se", 0.383, 0.8322, 0.9982], ["Se", 0.3816, 0.8321, 0.1342], ["W", 0.8837, 0.4994, 0.0664], ["Se", 0.5508, 0.1658, 0.999], ["Se", 0.5496, 0.1657, 0.1349], ["W", 0.0498, 0.8316, 0.0665], ["Se", 0.7163, 0.4993, 0.9985], ["Se", 0.716, 0.4992, 0.1341], ["W", 0.05, 0.3322, 0.0664], ["Se", 0.7168, 0.9993, 0.9993], ["Se", 0.716, 0.9988, 0.1348], ["Hf", 0.0717, 0.787, 0.6133], ["O", 0.7092, 0.479, 0.6665], ["O", 0.3492, 0.5855, 0.6023], ["Hf", 0.3866, 0.4769, 0.6668], ["Hf", 0.2152, 0.9894, 0.8392], ["O", 0.3997, 0.8224, 0.359], ["Hf", 0.5575, 0.2978, 0.6383], ["Hf", 0.4956, 0.7171, 0.5496], ["O", 0.0787, 0.3197, 0.4072], ["O", 0.0475, 0.8261, 0.3447], ["Hf", 0.6655, 0.2607, 0.4781], ["O", 0.6372, 0.7325, 0.6138], ["Hf", 0.5133, 0.0814, 0.7321], ["O", 0.7767, 0.2876, 0.4102], ["O", 0.4201, 0.7797, 0.4852], ["O", 0.649, 0.8373, 0.765], ["Hf", 0.6376, 0.0772, 0.6024], ["O", 0.361, 0.0839, 0.7739], ["O", 0.5974, 0.0878, 0.5203], ["O", 0.2831, 0.4792, 0.2774], ["O", 0.477, 0.7845, 0.2496], ["O", 0.2537, 0.8511, 0.4533], ["O", 0.6059, 0.3137, 0.558], ["O", 0.8668, 0.4815, 0.7528], ["O", 0.4864, 0.0889, 0.6505], ["O", 0.4555, 0.906, 0.7635], ["O", 0.9315, 0.0115, 0.7773], ["O", 0.5569, 0.5661, 0.7154], ["O", 0.9528, 0.2093, 0.71], ["O", 0.2915, 0.2606, 0.4808], ["O", 0.7366, 0.689, 0.423], ["O", 0.5572, 0.8639, 0.8744], ["O", 0.1682, 0.6725, 0.2807], ["O", 0.3877, 0.2837, 0.6809], ["O", 0.2787, 0.378, 0.7476], ["Hf", 0.8141, 0.7583, 0.4933], ["Ti", 0.3498, 0.423, 0.3304], ["O", 0.5296, 0.4328, 0.8038], ["O", 0.1917, 0.6754, 0.7961], ["Ti", 0.98, 0.5621, 0.5312], ["O", 0.9592, 0.678, 0.4857], ["O", 0.0565, 0.9288, 0.8848], ["O", 0.4252, 0.5332, 0.5072], ["O", 0.1975, 0.3192, 0.6383], ["Ti", 0.2142, 0.1581, 0.6421], ["O", 0.3364, 0.2081, 0.5828], ["O", 0.528, 0.5355, 0.3189], ["Hf", 0.221, 0.5194, 0.7742], ["Hf", 0.4791, 0.3892, 0.5278], ["O", 0.8691, 0.9316, 0.6771], ["O", 0.7579, 0.6632, 0.7911], ["Ti", 0.48, 0.0131, 0.3498], ["O", 0.0093, 0.4065, 0.6209], ["O", 0.5039, 0.1041, 0.4147], ["O", 0.5533, 0.3123, 0.3562], ["O", 0.1179, 0.3216, 0.5203], ["O", 0.074, 0.3577, 0.8098], ["Hf", 0.7739, 0.0052, 0.7292], ["Hf", 0.2847, 0.701, 0.4236], ["O", 0.139, 0.9652, 0.6537], ["Hf", 0.6251, 0.5138, 0.3816], ["O", 0.3944, 0.625, 0.818], ["Hf", 0.982, 0.419, 0.4125], ["Hf", 0.2408, 0.4094, 0.4555], ["Hf", 0.0817, 0.8272, 0.4252], ["O", 0.1525, 0.1273, 0.7171], ["O", 0.8324, 0.1106, 0.5778], ["O", 0.7072, 0.8434, 0.5229], ["Hf", 0.3876, 0.9392, 0.5167], ["O", 0.081, 0.643, 0.3954], ["O", 0.5741, 0.2864, 0.7336], ["Hf", 0.0496, 0.6662, 0.7427], ["O", 0.3089, 0.5633, 0.3772], ["O", 0.404, 0.4116, 0.4061], ["O", 0.0733, 0.5011, 0.7144], ["O", 0.3094, 0.9006, 0.8688], ["Hf", 0.3818, 0.2719, 0.7672], ["O", 0.5157, 0.4605, 0.608], ["Hf", 0.3304, 0.6679, 0.297], ["Hf", 0.8028, 0.9224, 0.6009], ["O", 0.1662, 0.7353, 0.6725], ["Hf", 0.5796, 0.6551, 0.7885], ["Hf", 0.0319, 0.2568, 0.5868], ["O", 0.678, 0.9712, 0.655], ["O", 0.321, 0.5961, 0.7007], ["O", 0.0804, 0.003, 0.253], ["O", 0.0141, 0.9243, 0.48], ["O", 0.7311, 0.3578, 0.2499], ["O", 0.2827, 0.23, 0.3347], ["O", 0.1451, 0.6655, 0.5704], ["O", 0.6846, 0.5794, 0.5312], ["Hf", 0.0832, 0.2071, 0.7765], ["Hf", 0.7293, 0.6162, 0.6101], ["O", 0.5735, 0.3696, 0.4575], ["Hf", 0.6953, 0.4933, 0.7494], ["O", 0.8929, 0.8061, 0.5832], ["O", 0.9074, 0.6529, 0.2469], ["O", 0.9426, 0.73, 0.6889], ["Hf", 0.7261, 0.3178, 0.327], ["Hf", 0.3901, 0.2125, 0.4113], ["O", 0.3507, 0.0235, 0.3108], ["O", 0.0957, 0.8528, 0.7776], ["O", 0.4735, 0.8808, 0.5798], ["Hf", 0.9932, 0.6305, 0.3136], ["O", 0.2185, 0.1776, 0.8207], ["O", 0.2043, 0.0333, 0.4053], ["Hf", 0.8773, 0.3313, 0.7008], ["O", 0.3776, 0.1088, 0.493], ["O", 0.9425, 0.429, 0.3327], ["O", 0.0681, 0.0915, 0.584], ["O", 0.3869, 0.1615, 0.8872], ["O", 0.7916, 0.5302, 0.3494], ["Hf", 0.3929, 0.8101, 0.8314], ["O", 0.8718, 0.3956, 0.4986], ["O", 0.213, 0.9216, 0.5565], ["O", 0.6364, 0.1123, 0.3174], ["O", 0.9017, 0.5919, 0.5897], ["Hf", 0.0121, 0.923, 0.7218], ["Hf", 0.1838, 0.0282, 0.3186], ["O", 0.1547, 0.5357, 0.4684], ["Hf", 0.1913, 0.0745, 0.5211], ["Hf", 0.186, 0.5816, 0.6397], ["O", 0.7167, 0.1508, 0.7438], ["O", 0.7341, 0.2629, 0.6421], ["H", 0.7806, 0.4422, 0.2306], ["H", 0.8218, 0.6506, 0.2473], ["H", 0.0052, 0.9326, 0.2335], ["H", 0.5592, 0.8672, 0.2429], ["H", 0.3767, 0.2319, 0.905], ["H", 0.9624, 0.8999, 0.8811], ["H", 0.4387, 0.1378, 0.9118], ["H", 0.6045, 0.9081, 0.9071]]}, "definitions": "The barrier for holes is the channel's valence edge less the insulator's, and that for electrons is the insulator's conduction edge less the channel's. By our own rule, the glass's valence edge passes over one filled level for every 20 anions, which in oxides usually puts it 0.2 to 0.7 eV under the highest, and with nitrogen can put it further. Its conduction edge passes over up to as many empty levels that are spread over fewer than ten atoms.", "run_times": ["r²SCAN and HSE06 on the channel in our DFT code, 2 runs (3 to 12 atoms): 24 to 45 s each on 16 vCPUs (AMD EPYC, Intel Xeon).", "melt, quench and vibrations of the glass with PET-MAD, 6 runs (99 atoms): 1,401 to 1,451 s each on 4 vCPUs (AMD EPYC).", "r²SCAN relaxation of the glass in our DFT code, 6 runs (99 atoms): 182 to 562 s each on 16 vCPUs (AMD EPYC).", "levels of the glass in our DFT code, once with HSE06 and twice with dielectric-dependent PBE0, 6 runs (99 atoms): 435 to 839 s each on 16 vCPUs (AMD EPYC, Intel Xeon).", "melt and quench of the film with PET-MAD, 16 runs (132 atoms): 1,565 to 3,953 s each on 4 vCPUs (AMD EPYC).", "relaxation of the sheet on the film with PET-MAD and D3, 16 runs (168 atoms): 408 to 950 s each on 4 vCPUs (AMD EPYC).", "r²SCAN+rVV10 relaxation of the stack in our DFT code, 16 runs (168 atoms): 95 to 374 s each on 16 vCPUs (AMD EPYC, Intel Xeon)."]}